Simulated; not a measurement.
{"formula": "IrV2Se6", "space_group": "P-1", "property": "relaxed structure and formation energy", "method": {"name": "r²SCAN+rVV10", "program": "dft", "known_error": "On layered crystals in our tests, it missed measured formation enthalpies by 0.08 eV per atom and volumes by 1.9% on average. Its competing phases and elements may have used any of our builds. Put on one zero, their energies agreed within 0.13 meV per atom in nine of ten, but about one magnetic run in fifty ended in another state."}, "notes": ["DFT took every step of the relaxation. No distortion of lower symmetry was looked for, except any that an order of spins or orbitals brings, so the crystal may be unstable against one.", "The values with spin–orbit coupling rest on a further run, with no atom moved and the spins started along c. All the others leave it out.", "The hull is built from a list of measured and predicted phases of these elements, in the same method. Most of those were relaxed by a learned potential and then loosely by DFT, which in a few left the potential's cell as it was.", "In our tests the cohesive energies of 22 transition metals missed by 0.4 eV per atom on average, and a compound carries its elements' errors in proportion.", "The states at the Fermi level are averaged over about 0.1 eV.", "A label such as V1 counts that element's sites, in the structure's order.", "The formation energy is relative to fcc Ir, bcc V and trigonal Se.", "Our list of phases has no other structure of this formula, so none was compared.", "Without a U, r²SCAN+rVV10 can turn an insulating sulfide or selenide with moments into a metal, as r²SCAN did GaV₄S₈ in our tests, though most such metals had no gap in HSE06 either.", "r²SCAN+rVV10 can give a metal moments that are too large, or that the real one lacks, and can choose the wrong order."], "caution": "Some of these results are doubtful; see the notes after them.", "structure": {"cell": {"a": 7.101, "b": 7.739, "c": 8.09, "alpha": 67.81, "beta": 80.63, "gamma": 65.7}, "sites": [["Ir", "2i", 0.2466, 0.0252, 0.4559], ["V", "2i", 0.0558, 0.6701, 0.8333], ["V", "2i", 0.3706, 0.3221, 0.1723], ["Se", "2i", 0.0492, 0.595, 0.1722], ["Se", "2i", 0.1161, 0.7518, 0.5108], ["Se", "2i", 0.2428, 0.9065, 0.7936], ["Se", "2i", 0.2786, 0.0711, 0.137], ["Se", "2i", 0.3979, 0.2435, 0.4937], ["Se", "2i", 0.447, 0.4296, 0.8548]], "relaxed_in": "r²SCAN+rVV10", "before_relaxation": {"source": "a calculated one from the Alexandria database", "space_group": "C2/m", "cell": {"a": 16.515, "b": 3.466, "c": 7.66, "beta": 112.21}, "sites": [["Ir", "2a", 0, 0, 0], ["V", "4i", 0.3275, 0, 0.6542], ["Se", "4i", 0.1635, 0, 0.0986], ["Se", "4i", 0.1678, 0, 0.5783], ["Se", "4i", 0.4919, 0, 0.7583]]}}, "values": {"formation_energy_eV_per_atom": -0.679, "energy_above_hull_meV_per_atom": 40, "cohesive_energy_eV_per_atom": 4.42, "band_gap_eV": 0.0, "states_at_fermi_level_per_eV_per_atom": 0.27, "unenhanced_sommerfeld_coefficient_mJ_per_K2_per_mol_of_atoms": 0.63, "density_g_per_cm3": 6.8, "volume_Å3_per_atom": 20.85, "magnetic_order": "ferromagnetic", "kind_of_order_is_decided_in_this_method": true, "net_moment_μB_per_formula_unit": 1.45, "formation_energy_with_spin_orbit_eV_per_atom": -0.678, "band_gap_with_spin_orbit_eV": 0.0, "states_at_fermi_level_with_spin_orbit_per_eV_per_atom": 0.26, "dimensions_of_bonding": 2, "is_polar": false, "nearest_neighbours_Å": {"V–Se": 2.39, "Ir–Se": 2.45}, "neighbours": {"Ir": "6 Se at 2.45 to 2.53 Å and 2 V at 2.89 and 2.99 Å [IrSe₆ octahedron, angles 81 to 106°]", "V1": "6 Se at 2.44 to 2.62 Å, 1 Ir at 2.99 Å and 3 V (1 at 3.01, 1 at 3.24 and 1 at 3.35 Å) [VSe₆ octahedron, angles 77 to 105°]", "V2": "6 Se at 2.39 to 2.66 Å, 1 Ir at 2.89 Å and 2 V at 3.01 and 3.35 Å [VSe₆ octahedron, uneven bonds, angles 76 to 108°]", "Se1": "3 V (1 at 2.39, 1 at 2.47 and 1 at 2.58 Å)", "Se2 and Se5": "1 V at 2.45 to 2.46 Å and 2 Ir at 2.47 to 2.51 Å", "Se3": "1 Ir at 2.53 Å and 2 V at 2.57 and 2.58 Å", "Se4": "2 V at 2.41 and 2.44 Å and 1 Ir at 2.45 Å", "Se6": "3 V (1 at 2.43, 1 at 2.62 and 1 at 2.66 Å)"}, "shortest_distances_of_other_pairs_Å": {"Ir–Ir": 3.61}, "lowest_mixture_of_other_formulas": [{"formula": "V5Se8", "space_group": "C2/m", "share_of_atoms": 0.565, "formation_energy_eV_per_atom": -0.987, "structure_is_from": "the Materials Project"}, {"formula": "Ir3Se8", "space_group": "R-3", "share_of_atoms": 0.407, "formation_energy_eV_per_atom": -0.366, "structure_is_from": "the Materials Project"}, {"formula": "V2Se9", "space_group": "C2/c", "share_of_atoms": 0.028, "formation_energy_eV_per_atom": -0.471, "structure_is_from": "the Materials Project"}], "energy_above_that_mixture_meV_per_atom": 40}, "notes_on_the_results": {"notes": ["The crystal's relaxation began in space group C2/m with 9 atoms in the primitive cell, and didn't keep that symmetry.", "Through its 6 Se, Ir shares edges with 2 Ir and 4 V. Through its 6 Se, each V shares edges with 2 Ir and 4 V.", "The strongest bonds, judged by their lengths, form layers, and the shortest contact between those is Se–Se at 3.53 Å.", "Started from a learned potential's guess instead, DFT relaxes the crystal into another form, which isn't clearly lower."]}, "run_times": {"relaxation_and_ground_state": ["The learned potential PET-OMat, first guess at the structure, which DFT may not use (9 atoms): 15 s on 4 vCPUs (Intel Xeon).", "r²SCAN+rVV10 single point, 2 runs (9 atoms, 60 k-points, spin-polarised): 29 to 32 s each on 4 vCPUs (Intel Xeon).", "r²SCAN+rVV10 single point, 54 runs: from 5 s (9 atoms, 288 k-points, light settings) to 3.0 min (36 atoms, 72 k-points, spin-polarised, light settings) on 16 vCPUs, summing to 27 min.", "r²SCAN+rVV10 relaxation, 28 runs (spin-polarised): from 10 s (9 atoms, 80 k-points, 5 steps) to 21 min (36 atoms, 60 k-points, 8 steps) on 16 vCPUs, summing to 85 min.", "r²SCAN+rVV10 single point with band energies (18 atoms, 252 k-points, bands at 364 k-points, spin-polarised): 96 s on 16 vCPUs (AMD EPYC).", "r²SCAN+rVV10 single point with density of states (18 atoms, 60 k-points, 480-point k-mesh for the density of states, spin-polarised): 43 s on 16 vCPUs (AMD EPYC).", "r²SCAN+rVV10+SOC single point with density of states (18 atoms, 60 k-points, 480-point k-mesh for the density of states): 3.5 min on 16 vCPUs (AMD EPYC).", "Together these used 32 vCPU-hours."]}}